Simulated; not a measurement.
{"property": "XPS core-level shifts at a defect", "host": "bixbyite In₂O₃", "formula": "In2O3", "space_group": "Ia-3", "defect": "Mg on a site of In", "symbol": "Mg_In(-1)", "charge": -1, "series": ["Core-level shifts of the host's atoms around a guest on a site of In in bixbyite In₂O₃"], "method": "Every value is calculated by DFT, and not measured, in the plane-wave PAW program VASP 6.6.1. The cell has 160 sites, on a lattice from r²SCAN in our DFT code, with one mean-value k-point, a cutoff of 410 eV and the PAW files In_d, Mg_GW and O. The start is the lowest state of this charge in an earlier search of many sites, shapes and spins, in r²SCAN and HSE06. Its relaxation is in the meta-GGA r²SCAN, as a closed shell. That state's bonds, charges and core levels are used to choose at most three atoms, within 5.5 Å of the defect. On that structure, r²SCAN, the screened hybrid HSE06 and the GGA PBEsol give each one's binding energy as the difference of two total energies (ΔSCF), without and with a whole core hole. Its electron leaves the cell, the valence electrons relax, and the atoms and the other core electrons are held. The hole has no spin, and there is no spin–orbit coupling. Such an energy holds a constant of the PAW file, so only its shift is given, from a reference in the same supercell. Our own code aligns each cell with the perfect one by its far atoms' core levels, and takes out the potential of a charged defect's images, as Kumagai and Oba's point charges (Phys. Rev. B 89, 195205) in the crystal's calculated static permittivity. Bader charges are from critic2, with the smooth valence density summed in the whole density's basins, so they can differ from all-electron ones. The warm-ups start from neutral atoms' density, which in a charged cell draws a harmless warning from VASP's mixer (BRMIX).", "definitions": "A positive shift is to a higher binding energy. It's that between two peaks of one sample, with one Fermi level, in the limit of few defects. A defect that moves the Fermi level also moves all the peaks together, which isn't counted. A charged defect's own potential is counted, with no screening by free carriers or by a nearby defect of the other sign. The initial-state part is from the Kohn–Sham core level in the ground state, and the screening part is the rest, which is negative where the electrons screen the hole better than at the reference. The final state is the one that an SCF with a closed shell reached, and there are no satellites, widths or intensities. Few atoms lie beside a dilute defect, so a shift doesn't show that its peak could be seen. A small v is a vacancy.", "lab_check": "This method missed its lab check, whose mark was a mean miss of 25%. On 36 shifts of a host's atom with one or two known bonds changed, r²SCAN's mean miss was 0.63 eV, or 56% of the measured shifts' mean size (59% in HSE06 and 52% in PBEsol). Of the 34 that were measured at 0.3 eV or more, it gave 33 the right sign and 1 almost no shift, but it gave the smaller shift of Si–H in silicon the wrong sign. All are lines of O, C, Si, Ge or As, so no metal's line was checked, and none was measured at a lone defect in a bulk crystal. They are of the same bond at a surface, at an interface or in a film, where its strain, screening and charge differ. Our shift was too large in 13 of the 14 where our defect was charged (mostly O–H), and too small in 15 of the 22 where it was neutral. On 6 shifts between two forms of a guest, mostly in heavily doped or implanted samples, r²SCAN's mean miss was 2.55 eV (89%), with every sign right. Most of that miss is from two shifts in SiO₂ between forms of opposite charge, which it made about 2.5 times too large.", "known_error": "In our tests in r²SCAN, a cell about twice as large moved 35 shifts at 16 charged defects by a mean 0.02 eV (1.5% of their mean size) and at most 0.08, and 12 shifts at 6 neutral ones by a mean 0.04 eV (6%) and at most 0.15, at a deep defect in silicon. A cutoff of 600 eV with harder PAW files for the light elements moved 20 shifts by a mean 0.01 eV (0.7%). Like atoms' core levels in the perfect cells differ by up to 0.04 eV, and mostly by under 0.01, so a shift of under 0.1 eV means little. Searching 61 defects again, with three times the random moves, found a lower state at 7 of their 183 stable charges (4%).", "notes": ["Mg's own line isn't given, as this defect is the reference for Mg's other forms in this crystal."], "lines": [{"line": "O 1s", "atom": "O3", "which": "the O whose bonds the defect changes most, or one of several such, which is on or near a site of its own, 2.1 Å from the nearest part of the defect", "neighbours_in_r²SCAN": "3 In at 2.11 to 2.20 Å and 1 Mg at 2.15 Å", "Bader_charge_in_r²SCAN_e": -1.33, "against": "the line of O in the perfect crystal", "shift_eV": {"r²SCAN": -0.69, "HSE06": -0.72, "PBEsol": -0.66}, "agreement_between_methods": "The three methods agree on the sign. They span 0.06 eV, or 9% of their mean size.", "parts_in_r²SCAN_eV": {"initial_state": -0.8, "screening": 0.11}, "alignment_and_images_included_in_r²SCAN_eV": -0.37, "reference_sites_in_r²SCAN": [{"neighbours": "4 In at 2.13 to 2.23 Å", "Bader_charge_e": -1.29}]}, {"line": "In 3d", "atom": "In12", "which": "of the In at and around the defect, the one with the largest initial-state shift, which is on or near a site of its own, 3.3 Å from the nearest part of the defect", "neighbours_in_r²SCAN": "6 O at 2.14 to 2.23 Å", "Bader_charge_in_r²SCAN_e": 1.92, "against": "the line of In on the same kind of site in the perfect crystal", "shift_eV": {"r²SCAN": -0.42, "HSE06": -0.43, "PBEsol": -0.4}, "shift_from_the_mean_line_of_all_its_sites_eV": {"r²SCAN": -0.41, "HSE06": -0.42, "PBEsol": -0.39}, "agreement_between_methods": "The three methods agree on the sign. They span 0.03 eV, or 7% of their mean size.", "parts_in_r²SCAN_eV": {"initial_state": -0.43, "screening": 0.01}, "alignment_and_images_included_in_r²SCAN_eV": -0.36, "reference_sites_in_r²SCAN": [{"share": 0.25, "neighbours": "6 O at 2.18 Å", "Bader_charge_e": 1.94, "shift_from_the_mean_eV": -0.04}, {"is_this_atom's": true, "share": 0.75, "neighbours": "6 O at 2.13 to 2.23 Å", "Bader_charge_e": 1.93, "shift_from_the_mean_eV": 0.01}]}], "structure_in_r²SCAN": {"shape": "One Mg lies on a 6-fold site of In, with 6 O at 2.15 Å. The site of In that holds Mg is of kind 1 of 2, which has 6 O at 2.18 Å in the perfect crystal.", "largest_force_eV_per_Å": 0.03, "triplet_above_the_closed_shell_at_this_structure_and_k_point_eV": 2.32, "nearest_and_most_shifted_atoms": {"columns": "atom, x, y and z (Å from the defect's middle), Bader charge (e), and initial-state shift (eV; In 3d and O 1s) from its own site in the perfect crystal, or for one of the defect's own atoms from its reference", "rows": ["Mg1 0.000 0.000 0.000 +1.70 –", "O2 -1.332 0.942 -1.398 -1.33 -0.79", "O3 1.332 -0.942 1.399 -1.33 -0.80", "O4 0.942 -1.399 -1.332 -1.33 -0.79", "O5 -0.942 1.399 1.332 -1.33 -0.79", "O6 -1.399 -1.332 0.942 -1.33 -0.79", "O7 1.400 1.332 -0.942 -1.33 -0.79", "In8 -0.013 2.497 -2.160 +1.92 -0.42", "In9 0.013 -2.497 2.160 +1.92 -0.42", "In10 2.160 0.013 -2.497 +1.92 -0.43", "In11 -2.497 2.160 0.013 +1.92 -0.42", "In12 -2.160 -0.013 2.498 +1.92 -0.43", "In13 2.498 -2.160 -0.013 +1.92 -0.42", "In14 -2.858 0.010 -2.522 +1.92 -0.34", "In15 -2.522 -2.858 0.010 +1.92 -0.34", "In16 2.522 2.858 -0.009 +1.92 -0.34"]}, "primitive_cell_Å": ["5.0785 5.0785 5.0785", "5.0785 -5.0785 -5.0785", "-5.0785 5.0785 -5.0785"], "supercell_matrix": [[-1, 1, 0], [-1, -1, -2], [-1, -2, -1]], "nearest_image_Å": 14.4}, "run_times": ["r²SCAN relaxation in VASP, with core levels and a triplet's single point (160 atoms): 756 s on 16 vCPUs (AMD EPYC).", "r²SCAN relaxation of the perfect cell in VASP, with core levels and Bader charges (160 atoms): 545 s on 16 vCPUs (AMD EPYC).", "r²SCAN single point in VASP, and its Bader charges in critic2, 2 runs (160 atoms): 471 to 965 s each on 16 vCPUs (AMD EPYC, Intel Xeon).", "r²SCAN single points without a core hole and with each, in VASP, from a semilocal warm-up, 3 runs (160 atoms): 1,473 to 2,514 s each on 16 vCPUs (AMD EPYC, Intel Xeon).", "HSE06 single point without a core hole, in VASP, from a semilocal warm-up, 2 runs (160 atoms): 1,614 to 1,984 s each on 16 vCPUs (AMD EPYC, Intel Xeon).", "HSE06 single point with a core hole, in VASP, from a semilocal warm-up, 5 runs (160 atoms): 1,408 to 2,764 s each on 16 vCPUs (AMD EPYC, Intel Xeon).", "PBEsol single points without a core hole and with each, in VASP, from a semilocal warm-up, 3 runs (160 atoms): 446 to 1,126 s each on 16 vCPUs (AMD EPYC, Intel Xeon).", "PBEsol single point without a core hole, in VASP, from a semilocal warm-up (160 atoms): 215 s on 16 vCPUs (AMD EPYC)."]}